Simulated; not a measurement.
{"formula": "CuCdCl4·4H2O", "space_group": "P-1", "property": "magnetic ground state among collinear orders", "method": {"name": "r²SCAN+rVV10", "program": "dft", "known_error": "On insulators without a U in our tests, it told rightly whether a magnet has a net moment or is an antiferromagnet in 124 of 135, missed measured ordered moments by 0.4 μB on average, and gave an order to 9 of 22 that really have none. Its competing phases and elements may have used one too. Put on one zero, their energies agreed within 0.13 meV per atom in nine of ten, but about one magnetic run in fifty ended in another state."}, "notes": ["The moments are spins alone, and a site's is that within a sphere whose radius is about 0.4 of its atom's shortest bond.", "A label such as O1 counts that element's sites, in the structure's order.", "Without a U, the gap in r²SCAN+rVV10 of a compound with moments on an open d shell can be several times too narrow."], "caution": "Some of these results are doubtful; see the notes after them.", "structure": {"cell": {"a": 3.864, "b": 6.946, "c": 8.583, "alpha": 87.95, "beta": 83.01, "gamma": 74.74}, "sites": [["Cu", "1a", 0, 0, 0], ["Cd", "1f", 0.5, 0, 0.5], ["O", "2i", 0.1288, 0.7186, 0.9551], ["O", "2i", 0.2679, 0.494, 0.2092], ["H", "2i", 0.1098, 0.4097, 0.2459], ["H", "2i", 0.1531, 0.6399, 0.0541], ["H", "2i", 0.3542, 0.6634, 0.8853], ["H", "2i", 0.278, 0.5694, 0.3016], ["Cl", "2i", 0.1277, 0.737, 0.53], ["Cl", "2i", 0.4345, 0.0595, 0.8063]], "relaxed_in": "r²SCAN+rVV10", "starting_structure": "a measured one from the Crystallography Open Database"}, "values": {"magnetic_order": "antiferromagnetic", "kind_of_order_is_decided_in_this_method": false, "net_moment_μB_per_formula_unit": 0.0, "site_moments_μB": {"Cu": [0.66, -0.66], "O1": [0.03, -0.03], "Cl2": [0.07, -0.07]}, "list_of_orders": [{"order": "the ground state's order (spins opposed in none of the Cu–Cu pairs at 3.86 Å, all at 6.95 Å and all at 8.58 Å)", "energy_meV_per_magnetic_atom": -0.3}, {"order": "spins opposed in none of the Cu–Cu pairs at 3.86 Å, none at 6.95 Å and all at 8.58 Å", "energy_meV_per_magnetic_atom": -0.2}, {"order": "spins opposed in none of the Cu–Cu pairs at 3.86 Å, all at 6.95 Å and none at 8.58 Å", "energy_meV_per_magnetic_atom": -0.1}, {"order": "parallel spins", "energy_meV_per_magnetic_atom": 0}, {"order": "spins opposed in all of the Cu–Cu pairs at 3.86 Å, all at 6.95 Å and none at 8.58 Å", "energy_meV_per_magnetic_atom": 0.9}]}, "ground_state": {"method": "r²SCAN+rVV10", "program": "dft", "energy_above_hull_meV_per_atom": 0}, "notes_on_the_results": {"notes": ["By their coarse meshes of k-points, the list's energies can be several meV off.", "The magnetic order is undecided, since the lowest states are too close to rank with confidence. One of them has a net moment of 1.0 μB per formula unit, and the values are for another. Spins are parallel out to 3.86 Å, and opposed in all of the Cu–Cu pairs at 6.95 Å and in all at 7.00 Å. The spins form alternating (011) layers, 5.3 Å apart.", "This is the lowest state found from ten collinear starts. The list's distances and energies, per Cu, are from rougher runs with fewer k-points, on the structure relaxed from parallel spins. With the full k-points, and relaxed only where that promised a gain, this state lies 0.3 meV per Cu below parallel spins. Relaxing this order promised next to no gain, so its structure is the one to which the parallel start relaxed. The gap depends on the order: in r²SCAN+rVV10 and on the same k-points, another state, with a net moment of 1.0 μB per formula unit, has a gap that is 0.07 eV narrower. In the rougher runs, an opposed order at +0.9 meV per Cu has a gap in r²SCAN+rVV10 that is 0.14 eV wider than parallel spins'. The list leaves out further states, from +1.0 up."]}}